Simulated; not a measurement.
{"formula": "Y2Rh3CuGe4", "space_group": "P-4m2", "property": "relaxed structure and formation energy", "method": {"name": "r²SCAN", "program": "dft", "known_error": "On alloys and other crystals with few anions or none in our tests, it missed measured formation enthalpies by 0.05 eV per atom and volumes by 1.5% on average. Its competing phases and elements may have used any of our builds. Put on one zero, their energies agreed within 0.13 meV per atom in nine of ten, but about one magnetic run in fifty ended in another state."}, "notes": ["A learned potential took the relaxation's first steps, and DFT finished it. No distortion of lower symmetry was looked for, except any that an order of spins or orbitals brings, so the crystal may be unstable against one.", "The hull is built from a list of measured and predicted phases of these elements, in the same method. Most of those were relaxed by a learned potential and then loosely by DFT, which in a few left the potential's cell as it was.", "In our tests the cohesive energies of 22 transition metals missed by 0.4 eV per atom on average, and a compound carries its elements' errors in proportion.", "The states at the Fermi level are averaged over about 0.1 eV.", "A label such as Rh1 counts that element's sites, in the structure's order.", "The formation energy is relative to hcp Y (ferromagnetic in r²SCAN, unlike the real metal; the moments lower that metal by about 40 meV per Y atom), fcc Rh, fcc Cu and diamond Ge.", "Our list of phases has no other structure of this formula, so none was compared."], "values": {"formation_energy_eV_per_atom": -0.773, "energy_above_hull_meV_per_atom": 82, "cohesive_energy_eV_per_atom": 5.17, "band_gap_eV": 0.0, "states_at_fermi_level_per_eV_per_atom": 0.55, "unenhanced_sommerfeld_coefficient_mJ_per_K2_per_mol_of_atoms": 1.3, "density_g_per_cm3": 7.98, "volume_Å3_per_atom": 17.48, "magnetic_order": "none", "dimensions_of_bonding": 3, "is_polar": false, "nearest_neighbours_Å": {"Rh–Ge": 2.41, "Cu–Ge": 2.47, "Y–Rh": 3.19}, "neighbours": {"Y": "6 Rh (4 at 3.19 and 2 at 3.28 Å), 8 Ge (4 at 3.19 and 4 at 3.24 Å) and 2 Cu at 3.28 Å [1 more Ge at 3.86 Å]", "Rh1": "4 Ge at 2.47 Å, 4 Cu at 2.95 Å and 4 Y at 3.28 Å", "Rh2": "5 Ge (1 at 2.41 and 4 at 2.45 Å) and 4 Y at 3.19 Å", "Cu": "4 Ge at 2.47 Å, 4 Rh at 2.95 Å and 4 Y at 3.28 Å", "Ge1 and Ge2": "4 Rh at 2.45 Å, 4 Ge at 2.95 Å and 4 Y at 3.24 Å", "Ge3": "3 Rh (1 at 2.41 and 2 at 2.47 Å), 2 Cu at 2.47 Å and 4 Y at 3.19 Å"}, "shortest_distances_of_other_pairs_Å": {"Rh–Rh": 3.91}, "lowest_mixture_of_other_formulas": [{"formula": "YRh2Ge2", "space_group": "I4/mmm", "share_of_atoms": 0.75, "formation_energy_eV_per_atom": -0.955, "structure_is_from": "the Materials Project"}, {"formula": "YCu2Ge2", "space_group": "I4/mmm", "share_of_atoms": 0.25, "formation_energy_eV_per_atom": -0.552, "structure_is_from": "the Materials Project"}], "energy_above_that_mixture_meV_per_atom": 82}, "structure": {"cell": {"a": 4.179, "c": 10.013}, "sites": [["Y", "2g", 0, 0.5, 0.2531], ["Rh", "1a", 0, 0, 0], ["Rh", "2g", 0, 0.5, 0.6278], ["Cu", "1b", 0.5, 0.5, 0], ["Ge", "1c", 0.5, 0.5, 0.5], ["Ge", "1d", 0, 0, 0.5], ["Ge", "2g", 0, 0.5, 0.8681]], "relaxed_in": "r²SCAN", "before_relaxation": {"source": "a calculated one from the Alexandria database", "space_group": "P-4m2", "cell": {"a": 4.212, "c": 10.118}, "sites": [["Y", "2g", 0, 0.5, 0.254], ["Rh", "1a", 0, 0, 0], ["Rh", "2g", 0, 0.5, 0.6287], ["Cu", "1b", 0.5, 0.5, 0], ["Ge", "1c", 0.5, 0.5, 0.5], ["Ge", "1d", 0, 0, 0.5], ["Ge", "2g", 0, 0.5, 0.8683]]}}, "notes_on_the_results": {"notes": ["No lower state came from starting with parallel or opposed spins."]}, "run_times": {"relaxation_and_ground_state": ["The learned potential PET-MAD, first guess at the structure, which DFT may not use (10 atoms): 12 s on 4 vCPUs (Intel Xeon).", "r²SCAN single point, 9 runs: from 16 s (10 atoms, 486 k-points) to 1.8 min (20 atoms, 98 k-points, spin-polarised, light settings) on 4 vCPUs, summing to 5.4 min.", "r²SCAN single point, 2 runs (20 atoms, spin-polarised, light settings): 39 s (128 k-points) and 44 s (100 k-points) on 16 vCPUs (Intel Xeon).", "r²SCAN relaxation (10 atoms, 256 k-points, 5 steps): 14 s on 16 vCPUs (Intel Xeon).", "r²SCAN single point with band energies (10 atoms, 256 k-points, bands at 126 k-points): 10 s on 16 vCPUs (AMD EPYC).", "Together these used 51 vCPU-minutes."]}}